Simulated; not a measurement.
{"film": "amorphous In–Ga–Zn oxide (In:Ga:Zn = 1:1:2)", "defect": "one added H", "method": "Plane-wave PAW DFT in VASP 6.6.1, with the potentials In_d, Ga_d_GW, Zn, O and H, at 450 eV, in a periodic amorphous cell of about 72 metal atoms, made self-consistent at the one k-point (¼, ¼, ¼). Each run begins with a rough one in PBEsol, which in a charged cell gives a BRMIX warning, as it starts from neutral atoms. Every run is a single point at a structure that r²SCAN relaxed in our DFT code, in a cell that a learned potential had quenched. A defect's structure is a minimum from a search about one site. It needn't be the lowest there, nor its charge the stable one. The cell has one defect for about 100 O, and a uniform background cancels any charge. Its O are matched to the perfect film's by the least movement, which also names any vacant site, and a distance from the defect is from the nearest of that site and its H. The O K edge is the absorption of X-rays by one O's 1s electron, in the dipole approximation, as the mean of three polarisations. The cell is made self-consistent, without spin, with a whole 1s electron or half of one taken from that O and from the cell, in the meta-GGA r²SCAN or LAK. With that density held, the empty levels are found at four special k-points. A line's energy is its level, plus the cost in total energy of the whole hole in the same functional, plus one constant for each method, which puts crystalline ZnO's highest peak at 537.6 eV, the median of seven published spectra, which span 1.1 eV. Lines are Gaussians, 1 eV wide at half height, and there are no vibrations or excitations of a second electron. Everything is for 528 to 548 eV. The edge is where the cross-section first reaches 0.25 Mb, the mean energy is weighted by it, and a peak is a maximum that stands out by 3% of the highest. An initial-state shift is the depth of r²SCAN's 1s level with no hole, less the mean in the perfect cell. For that, the levels of the half of the atoms that lie furthest from the defect are aligned with the perfect cell's. The O is the hydroxyl's, or at a vacancy the one within 4 Å whose level the vacancy changes most, up or down. It's compared with the O at the same site of the perfect film. A film's spectrum would be the mean over all its O. The initial-state shifts aren't corrected for the charged defect's periodic images or background. In, Ga and Zn count as bonded to O within 2.65, 2.35 and 2.5 Å, and to H within 2.45, 2.2 and 2.25, and H to O within 1.3.", "film's_making": "The film is modelled by 8 cubic, periodic and stoichiometric cells of 162 atoms, with no surface and no hydrogen of their own. A learned potential cooled each from a melt, at 30 K/ps from 1,900 to 700 K, at no pressure. Most compositions were cooled more slowly, but those like this one then tend to crystallise. r²SCAN relaxed the cells to zero pressure, though a cube keeps a shear stress of about 1 GPa, and aged them: it put a vacancy (neutral, and +2) or a proton at each O, or a hydride beside each metal atom, relaxed, undid that and relaxed again, and kept any form that was over 0.04 eV lower with no O–O or metal–metal bond. A wider search can still find lower ones. A sputtered or ALD film isn't made so, and its structure may differ.", "known_errors": "At three sites in r²SCAN with a whole hole, a 3×3×3 mesh in place of the four k-points changed the cross-section by 1% on average, and moved the edge and peaks by at most 0.1 eV, though a faint peak can come or go. No larger cell was tried, and no second code has repeated a spectrum.", "lab_check": "Six measured peaks of crystalline β-Ga₂O₃, In₂O₃ and Mg(OH)₂ were compared with our nearest ones. On the scale that we had fixed beforehand, from the highest peaks of ZnO and MgO, r²SCAN's with a whole hole were 1.0 eV off on average, or 30% of the peaks' spacing, which misses our bar of 15%. That matched different peaks of MgO, so after seeing the spectra we set the scale here on ZnO alone. On it the miss is 0.5 eV (15%) with a whole hole in either functional, which is no fresh test. Half a hole does as well on the oxides, but gives no separate first peak in the hydroxide. The heights weren't checked, and we found no measured spectrum of a film like these or of a defect.", "series": "O K edges: added H atoms in amorphous In–Ga–Zn oxide (In:Ga:Zn = 1:1:2)", "cell": {"name": "cell 8, site 133", "atoms_with_no_defect": "In18 Ga18 Zn36 O90", "side_Å": 12.73, "film's_density_g/cm³": 5.67}, "charge": "+1", "hydrogen_is": "a hydroxyl", "atoms_within_4_Å_of_the_defect_or_described_below,_by_their_numbers_in_this_cell,_xyz_in_Å": "H 162: 0.00 0.00 0.00; O 82: 0.98 -0.21 -0.06; O 102: -1.52 0.59 0.19; Zn 43: 1.56 -0.16 -1.87; Zn 59: 2.06 1.07 1.14; Zn 47: -1.09 2.49 0.73; Ga 25: -2.49 -0.57 1.29; In 4: 1.86 -2.13 0.89; O 106: -1.14 -1.94 -1.95; Zn 65: -2.46 1.18 -1.40; O 80: 0.36 1.01 -3.05; O 107: 0.93 2.45 1.94; O 150: 2.26 -0.56 2.30; O 120: -1.59 -0.80 2.82; Zn 44: -1.07 -0.58 -3.37; O 133: -1.65 2.97 -1.32; O 75: 0.36 -3.11 1.96; O 104: -2.97 -2.17 0.52; Zn 61: 0.41 -3.13 -2.16; O 98: 3.60 -1.39 -0.24; O 136: 1.74 -1.78 -2.99; Ga 35: -2.78 -2.52 -1.32; O 151: 1.77 -3.48 -0.82", "about_this_form": ["The film doesn't go back once this defect is undone, so its changes include a lasting rearrangement."], "O": "atom 82", "is": "a hydroxyl's O", "neighbours_(and_how_many_O_each_metal_has)": "Zn at 1.90 Å (4 O), Zn at 2.06 Å (4 O), In at 2.32 Å (6 O); H at 1.008 Å", "from_the_defect_Å": 1.01, "in_the_perfect_film": "Zn at 1.82 Å (4 O), Zn at 1.91 Å (4 O), In at 2.14 Å (6 O)", "moved_from_there_Å": 0.43, "initial-state_shift_in_r²SCAN_eV": 0.85, "of_which_the_change_from_the_perfect_film_eV": 1.75, "absorption_in_the_perfect_film": {"cross-section_in_Mb_at_every_0.5_eV_from_528_eV": {"r²SCAN, whole hole": "0.00 0.00 0.00 0.00 0.02 0.05 0.13 0.23 0.38 0.61 0.85 0.81 0.62 0.64 0.77 0.77 0.77 0.91 0.96 0.78 0.55 0.45 0.47 0.54 0.56 0.52 0.42 0.36 0.38 0.39 0.38 0.38 0.38 0.40 0.37 0.35 0.39 0.42 0.45 0.45 0.42", "r²SCAN, half a hole": "0.00 0.00 0.00 0.02 0.05 0.10 0.17 0.25 0.38 0.61 0.78 0.72 0.65 0.73 0.79 0.78 0.90 1.11 1.17 0.91 0.67 0.60 0.65 0.69 0.71 0.63 0.51 0.47 0.47 0.47 0.46 0.46 0.48 0.44 0.40 0.42 0.44 0.47 0.49 0.47 0.45", "LAK, whole hole": "0.00 0.00 0.00 0.01 0.02 0.07 0.15 0.28 0.44 0.69 0.86 0.74 0.60 0.67 0.77 0.73 0.75 0.88 0.89 0.70 0.50 0.42 0.45 0.51 0.52 0.50 0.41 0.35 0.37 0.38 0.37 0.37 0.37 0.39 0.36 0.35 0.38 0.41 0.45 0.44 0.41"}, "peaks_in_eV_(and_Mb)": {"r²SCAN, whole hole": "533.2 (0.87), 535.2 (0.79), 536.8 (0.97), 539.9 (0.56), 544.4 (0.40), 547.2 (0.46)", "r²SCAN, half a hole": "533.1 (0.78), 536.8 (1.19), 539.9 (0.71), 546.9 (0.50)", "LAK, whole hole": "533.0 (0.86), 535.0 (0.77), 536.8 (0.92), 539.9 (0.52), 544.5 (0.39), 547.2 (0.45)"}, "edge_eV": {"r²SCAN, whole hole": 531.56, "r²SCAN, half a hole": 531.51, "LAK, whole hole": 531.41}, "mean_energy_eV": {"r²SCAN, whole hole": 538.63, "r²SCAN, half a hole": 538.77, "LAK, whole hole": 538.54}}, "absorption_with_the_defect": {"cross-section_in_Mb_at_every_0.5_eV_from_528_eV": {"r²SCAN, whole hole": "0.00 0.00 0.00 0.00 0.00 0.00 0.00 0.00 0.01 0.03 0.09 0.18 0.34 0.65 0.99 0.99 0.80 0.69 0.70 0.84 1.03 1.14 1.24 1.42 1.24 0.74 0.55 0.58 0.58 0.48 0.39 0.34 0.33 0.39 0.44 0.42 0.40 0.40 0.39 0.37 0.38", "r²SCAN, half a hole": "0.00 0.00 0.00 0.00 0.00 0.00 0.00 0.01 0.03 0.06 0.11 0.18 0.30 0.55 0.86 0.92 0.78 0.71 0.68 0.82 1.00 0.86 0.74 0.88 1.14 1.14 1.02 1.12 1.12 0.89 0.63 0.49 0.51 0.55 0.54 0.51 0.51 0.48 0.44 0.44 0.46", "LAK, whole hole": "0.00 0.00 0.00 0.00 0.00 0.00 0.00 0.00 0.01 0.03 0.09 0.18 0.35 0.68 1.02 1.00 0.81 0.70 0.74 0.87 1.01 1.09 1.20 1.33 1.14 0.69 0.52 0.54 0.56 0.48 0.40 0.35 0.33 0.39 0.43 0.41 0.39 0.40 0.39 0.37 0.36"}, "peaks_in_eV_(and_Mb)": {"r²SCAN, whole hole": "535.2 (1.04), 539.6 (1.44), 541.8 (0.59), 545.1 (0.44)", "r²SCAN, half a hole": "535.3 (0.93), 538.0 (1.00), 540.2 (1.18), 541.7 (1.15), 544.6 (0.55)", "LAK, whole hole": "535.2 (1.06), 539.5 (1.34), 541.9 (0.56), 545.0 (0.43)"}, "edge_eV": {"r²SCAN, whole hole": 533.76, "r²SCAN, half a hole": 533.85, "LAK, whole hole": 533.74}, "mean_energy_eV": {"r²SCAN, whole hole": 539.67, "r²SCAN, half a hole": 540.27, "LAK, whole hole": 539.62}}, "change_from_the_perfect_film_eV": {"edge": {"r²SCAN, whole hole": 2.2, "r²SCAN, half a hole": 2.34, "LAK, whole hole": 2.33}, "mean energy": {"r²SCAN, whole hole": 1.04, "r²SCAN, half a hole": 1.51, "LAK, whole hole": 1.08}}, "run_times": ["r²SCAN ground state, with core levels and field gradients, in VASP, 2 runs (162 to 163 atoms): 522 to 724 s each on 16 vCPUs (AMD EPYC).", "r²SCAN single point with a core hole, and its absorption at that density, in VASP, 2 runs (162 to 163 atoms): 2,221 to 2,333 s each on 16 vCPUs (Intel Xeon).", "r²SCAN single point with half a core hole, and its absorption at that density, in VASP, 2 runs (162 to 163 atoms): 2,142 to 2,165 s each on 16 vCPUs (AMD EPYC, Intel Xeon).", "LAK single point with a core hole, and its absorption at that density, in VASP, 2 runs (162 to 163 atoms): 1,420 to 2,091 s each on 16 vCPUs (AMD EPYC).", "LAK ground state, with core levels and field gradients, in VASP, 2 runs (162 to 163 atoms): 1,007 to 1,160 s each on 16 vCPUs (AMD EPYC, Intel Xeon)."]}